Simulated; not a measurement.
{"formula": "P2N7H12Cl", "space_group": "P-1", "property": "relaxed structure and formation energy", "method": {"name": "r²SCAN+rVV10", "program": "dft", "known_error": "On molecular and organic crystals with hydrogen in our tests, none with a Hubbard U, it put 14 formation energies 0.1 eV per atom below their measured enthalpies, and made volumes 5% too small, on average. Its competing phases and elements may have used any of our builds. Put on one zero, their energies agreed within 0.13 meV per atom in nine of ten, but about one magnetic run in fifty ended in another state."}, "notes": ["The hull is built from a list of measured and predicted phases of these elements, in the same method. Most of those were relaxed by a learned potential and then loosely by DFT, which in a few left the potential's cell as it was.", "The formation energy leaves out zero-point energy, which matters with so much hydrogen, and in our tests those of compounds rich in N–H bonds lay 0.06 to 0.19 eV per atom below their measured enthalpies.", "The cohesive energy is relative to free atoms, and not to free molecules.", "A label such as P1 counts that element's sites, in the structure's order.", "Our list of phases has no other structure of this formula, so none was compared.", "In a crystal of molecules, the gap in r²SCAN+rVV10 was typically 35 to 45% narrower than by G₀W₀ in our tests."], "values": {"formation_energy_eV_per_atom": -0.514, "energy_above_hull_meV_per_atom": 11, "cohesive_energy_eV_per_atom": 3.7, "band_gap_eV": 5.28, "gap_is_direct": true, "least_direct_gap_eV": 5.28, "density_g_per_cm3": 1.7, "volume_Å3_per_atom": 9.22, "magnetic_order": "none", "dimensions_of_bonding": 0, "is_polar": false, "nearest_neighbours_Å": {"N–H": 1.01, "P–N": 1.59, "H–Cl": 2.23}, "neighbours": {"P1 and P2": "4 N at 1.59 to 1.65 Å", "N1": "2 P at 1.59 and 1.60 Å (132° apart)", "N2, N3, N4, N5, N6 and N7": "2 H at 1.01 to 1.02 Å (113 to 116° apart) and 1 P at 1.63 to 1.65 Å", "H1": "1 N at 1.02 Å, facing 1 Cl at 2.23 Å (N–H···Cl 166°)", "H2, H5, H9 and H10": "1 N at 1.01 Å, facing 1 Cl at 2.51 to 2.68 Å (N–H···Cl 135 to 165°)", "H3, H4 and H11": "1 N at 1.02 Å, facing 1 N at 2.04 to 2.20 Å (N–H···N 164 to 173°)", "H6, H8 and H12": "1 N at 1.02 Å, facing 1 Cl at 2.30 to 2.48 Å (N–H···Cl 160 to 171°)", "H7": "1 N at 1.01 Å, facing 1 N at 2.37 Å (N–H···N 133°)", "Cl": "1 H at 2.23 Å"}, "lowest_mixture_of_other_formulas": [{"formula": "P3N9H12", "space_group": "P2_1/c", "share_of_atoms": 0.727, "formation_energy_eV_per_atom": -0.457, "structure_is_from": "the Materials Project"}, {"formula": "NH4Cl", "space_group": "P-43m", "share_of_atoms": 0.273, "formation_energy_eV_per_atom": -0.706, "structure_is_from": "the Materials Project"}], "energy_above_that_mixture_meV_per_atom": 11}, "structure": {"cell": {"a": 5.701, "b": 7.242, "c": 10.719, "alpha": 108.41, "beta": 103.99, "gamma": 90.6}, "sites": [["P", "2i", 0.0958, 0.3519, 0.1934], ["P", "2i", 0.2794, 0.6948, 0.4333], ["N", "2i", 0.1378, 0.4848, 0.3491], ["N", "2i", 0.1612, 0.1263, 0.1595], ["N", "2i", 0.177, 0.851, 0.3565], ["N", "2i", 0.198, 0.6784, 0.8695], ["N", "2i", 0.2596, 0.7284, 0.5879], ["N", "2i", 0.271, 0.4443, 0.1232], ["N", "2i", 0.4261, 0.2621, 0.5452], ["H", "2i", 0.0033, 0.1613, 0.6908], ["H", "2i", 0.0371, 0.0255, 0.1598], ["H", "2i", 0.121, 0.652, 0.6005], ["H", "2i", 0.2534, 0.9915, 0.4021], ["H", "2i", 0.2772, 0.7721, 0.9638], ["H", "2i", 0.2737, 0.3675, 0.0257], ["H", "2i", 0.3025, 0.5717, 0.8355], ["H", "2i", 0.309, 0.8627, 0.66], ["H", "2i", 0.2921, 0.5914, 0.145], ["H", "2i", 0.3341, 0.0895, 0.172], ["H", "2i", 0.3183, 0.3382, 0.4924], ["H", "2i", 0.377, 0.2576, 0.6296], ["Cl", "2i", 0.3631, 0.1601, 0.8302]], "relaxed_in": "r²SCAN+rVV10", "before_relaxation": {"source": "a calculated one from the Materials Project", "space_group": "P-1", "cell": {"a": 5.926, "b": 7.475, "c": 11.046, "alpha": 109.75, "beta": 103.45, "gamma": 91.17}, "sites": [["P", "2i", 0.0993, 0.3465, 0.1937], ["P", "2i", 0.2673, 0.6913, 0.4301], ["N", "2i", 0.1331, 0.4823, 0.3459], ["N", "2i", 0.1526, 0.123, 0.1595], ["N", "2i", 0.1659, 0.8451, 0.3596], ["N", "2i", 0.1822, 0.6767, 0.872], ["N", "2i", 0.2535, 0.7239, 0.5826], ["N", "2i", 0.2831, 0.4243, 0.1263], ["N", "2i", 0.4491, 0.2607, 0.5504], ["H", "2i", 0.0084, 0.1661, 0.6857], ["H", "2i", 0.0247, 0.0259, 0.1544], ["H", "2i", 0.1152, 0.6532, 0.5949], ["H", "2i", 0.249, 0.9811, 0.4007], ["H", "2i", 0.264, 0.7711, 0.9638], ["H", "2i", 0.2852, 0.3415, 0.0312], ["H", "2i", 0.2867, 0.5833, 0.8285], ["H", "2i", 0.3048, 0.8575, 0.654], ["H", "2i", 0.3124, 0.5673, 0.144], ["H", "2i", 0.3175, 0.0826, 0.1727], ["H", "2i", 0.346, 0.3373, 0.5027], ["H", "2i", 0.4028, 0.2528, 0.6326], ["Cl", "2i", 0.3709, 0.1593, 0.8226]]}}, "notes_on_the_results": {"notes": ["DFT reaches this structure both by itself and after a learned potential has taken the relaxation's first steps. No distortion of lower symmetry was looked for, except any that an order of spins or orbitals brings, so the crystal may be unstable against one.", "Through its 4 N, each P shares a corner with 1 P (P–N–P 132°). That count leaves out Cl.", "The strongest bonds, judged by their lengths, form separate P₂N₇H₁₂ groups and single Cl atoms, and the shortest contact between those is N–H at 2.04 Å. That joins two of one kind of part, and not parts of different kinds. Between atoms other than H it is N–N at 3.05 Å.", "The formation energy is relative to black P (measured enthalpies usually start from red P or else from white P, which lies higher), N₂ molecules, H₂ molecules and Cl₂ molecules.", "The relaxed crystal is itself among the listed phases, one from the Materials Project, and the Materials Project or the COD lists a sample in its space group.", "No moments survive from a start with parallel spins.", "The band gap is direct, at Γ."]}, "run_times": {"relaxation_and_ground_state": ["The learned potential PET-MAD, first guess at the structure, which DFT may not use (44 atoms): 27 s on 4 vCPUs (AMD EPYC).", "r²SCAN+rVV10 single point, 2 runs (44 atoms, spin-polarised): 12 s (30 k-points) and 12 s (24 k-points) on 16 vCPUs (AMD EPYC).", "r²SCAN+rVV10 relaxation, 3 runs (44 atoms): from 16 s (16 k-points, 9 steps) to 21 s (120 k-points, 2 steps) on 16 vCPUs (AMD EPYC), summing to 57 s.", "r²SCAN+rVV10 single point with band energies, 2 runs (44 atoms, 30 k-points): 7 s (bands at 8 k-points) and 20 s (bands at 104 k-points) on 16 vCPUs (AMD EPYC).", "Together these used 31 vCPU-minutes."]}}